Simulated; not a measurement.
{"title": "Selective deposition: a molecule's loss from a full layer of HCOOH [formic acid] on amorphous Al₂O₃ with 7.2 OH per nm², by H₂ [hydrogen]", "notation": "A star marks what is bound to the surface. Where an atom or a bond is called the face's, it may be the layer's.", "scope": "Only a few sorts of loss were searched, and “the by-product” is whatever leaves the layer. No other isomer of what leaves was searched.", "series": [{"series": "Selective deposition: a molecule's loss from a layer of HCOOH [formic acid] on each surface, by H₂ [hydrogen]", "what_changes": "the surface"}, {"series": "Selective deposition: a molecule's loss from a layer of each inhibitor on amorphous Al₂O₃ with 7.2 OH per nm², by H₂ [hydrogen]", "what_changes": "the inhibitor"}, {"series": "Selective deposition: a molecule's loss from a layer of HCOOH [formic acid] on amorphous Al₂O₃ with 7.2 OH per nm², by each co-reactant", "what_changes": "the co-reactant"}], "method": {"slab": "The slab was cut from a glass that the learned potential PET-MAD-S 1.6 quenched from the melt, and that r²SCAN+rVV10 relaxed to zero stress. Its lower part is held, and carries three split water molecules. That potential placed the water, and annealed the slab, and r²SCAN+rVV10 then chose among several forms. It carries a layer of CHO₂ from HCOOH, held by O–Al bonds, in place of some of the face's OH (HCOOH + OH* → CHO₂* + H₂O), with 5 in the cell, or 4.5 per nm². Learned potentials proposed that packing, and it's full by our own criterion. For each sort of loss up to three molecules were tried, from the half that the potential finds better held (or the nearest pairs, for a disulfide), and the easiest is given. A weaker one may go sooner, and the last ones later. For this record DFT relaxed all but the 52 held atoms of the slab's 121 (Al₃₆C₅H₁₄O₆₆), in a periodic cell of 10.36 by 10.70 Å at 90° (1.11 nm²) that is 27.5 Å high.", "dft": "Plane-wave PAW DFT, with a cutoff of 540 eV (around which the plane waves fade out), the Γ point alone, Gaussian smearing of 0.01 eV and a dipole correction. Each gas is one molecule in a box, at the same cutoff. Structures were converged on r²SCAN+rVV10's own forces, to 0.03 eV/Å unless a doubt says otherwise, by our optimiser, in which a learned potential only chooses the next point. Each energy is then a single point with a search for lower electronic states, magnetic ones included. The values in HSE06-D3(BJ), optB88-vdW, rev-vdW-DF2 and ωB97M-V are such single points on r²SCAN+rVV10's structures, and not those methods' own minima or saddles.", "search_for_poses": "The bound state is the lowest unreacted one that the searches for reactions met, so only places near the reacting sites were tried.", "search_for_reactions": "The sorts of reaction were chosen by rule, from the molecule's groups and the face's sites. Each was searched with the potential PET-MAD (PET-MAD-S 1.6, learned from r²SCAN without spin), with D3(BJ) added, from many docked starts at a few sites of each kind, by climbing from half-made bonds and by driving them. DFT followed the likeliest paths of the likeliest sorts, going by their tops and by how firmly their products are held. A product is its own path's, and a lower one may lie at another site. A saddle has a negative curvature in DFT, and was followed down on both sides. No barrier was searched for between the gas, the bound state and a path's own start. A lower path, or another reaction altogether, may exist.", "warnings": "The optimiser's points go through the program's interface for dynamics, which can warn of a trajectory's energy whenever the search jumps to an unrelated structure. A real change of electronic state at a given structure shows against its single point, and is then listed as a doubt.", "states": "All of these are r²SCAN+rVV10's, unless a key names another method. An atom's number is its place in the cell, and a bonded neighbour is any atom within about 1.3 times the sum of the covalent radii, which at a saddle can be a mere contact. Energies count from the surface before the step, with any arriving gas far away. An imaginary wavenumber is from DFT's curvature along a direction that the optimiser's model gave, so its size is a lower limit. A slab's gap and edges are those of the whole thin slab at its k-points, surface states and underside included, so they aren't the material's own. Where a molecule has no bound empty level, its LUMO is a state of its box. The dipole is the whole cell's, and is positive where its positive end is on top. Lists of vibrations hold the other atoms still, and so can give a smaller imaginary one. Positions are those of the molecule and the atoms that hold it, with the vacuum along +z."}, "known_errors": ["This method's transition states missed our check against measurements: r²SCAN+rVV10 put 18 of 19, mostly of small molecules on silicon and metals, lower against the gas than experiments do, and was off by 0.38 eV on average (76% of their mean size, or 3.7 decades in a rate at 250 °C), and rev-vdW-DF2 by 0.30 eV (59%). A second check judged r²SCAN+rVV10's mean errors by pass marks that we fixed beforehand. Its measurements are mostly of small molecules, and its desorptions mostly of weakly bound ones, near 200 K. The 55 free-energy barriers to desorption from metals were 22% off, mostly too high, which passes, but is no better than guessing one value for all (rev-vdW-DF2 was 30% off, mostly too low, and misses). Without Au and Ag r²SCAN+rVV10's error is 32%, which would miss. The 31 on bare oxides and graphite were 18% off, which passes (rev-vdW-DF2 was 29% off, and misses). The 20 prefactors of desorption were 1.5 decades off, mostly too high, which only just passes, but is no better than guessing one value for all. The 16 free-energy barriers to a first reaction on metals were 26% off, mostly too low, which misses (rev-vdW-DF2 was 26% off, mostly too low, and misses). The 14 free-energy barriers to a layer's decomposition on metals were 51% off, mostly too high, which misses, and is no better than guessing one value for all (rev-vdW-DF2 was 50% off, and misses). The worst was four times too high, in a perfect layer that left its fragments no free site, and 3 more layers gave no value. The 10 chances that a precursor reacts at a collision were 4.2 decades off, too high in 8, which misses, and is no better than guessing one value for all (rev-vdW-DF2 was 4.0 decades off, too high in 8, and misses). About half of those references are our estimates from the dose that saturates a face, whereas the calculation is for its best site. The 12 chances that H₂ or CH₄ reacts at a collision with a metal were 1.6 decades off, too high in 12, which passes (rev-vdW-DF2 was 1.0 decades off, too high in 10, and passes). The 43 full layers' densities were 27% off, which misses. On metals the outcome was right for 42 of 43 molecules that react on heating, and 18 of 27 that leave whole, which misses. Another 5 of its slowest cases hadn't ended. No rate was checked for a precursor of Mo, Ru or Hf, on a native oxide, or for any precursor on a layer.", "Outside the rates, energies are electronic ones, extrapolated to no smearing, with no zero-point, thermal or entropy terms and no spin–orbit coupling. They hold for this slab and coverage, and the slab's size wasn't varied for this case.", "The layer is one small, perfect patch, and its neighbours' rearranging adds noise to every energy. A molecule beside a gap, a step or an earlier loss may go much sooner. One that has made further bonds to the face or to its neighbours, which this layer leaves out, may go much later.", "These are calculated steps on ideal slabs, and no forecast of whether or where a film grows, even where the methods agree. A rule that we built on such steps called 22 of 50 published cases of selective deposition rightly (44%), where always saying “no selectivity” gets 25.", "The Al₂O₃ slab isn't in its lowest form. The values here count from the slab as it was prepared, unless they say otherwise."], "doubts": ["This is one patch of 1.1 nm² of one glass, whose sites differ from each other and from other patches'.", "Some of these results are doubtful; see the notes after them."], "binding": {"value": {"quantity": "adsorption energy, which is negative where it binds. With its sign turned it's the barrier to desorption, if none lies in the way of adsorption", "eV": {"r²SCAN+rVV10": -0.07, "HSE06-D3(BJ)": -0.09, "optB88-vdW": -0.12, "rev-vdW-DF2": -0.09, "ωB97M-V": -0.1}, "agreement": "The slab's 5 methods with dispersion agree on the sign, and span 0.05 eV, about a value near zero."}, "held_by": "no bond or hydrogen bond, going by distances", "shortest_distances_Å": {"its H to the face's O": 2.56}, "states": {"the surface alone": {"bonded_neighbours_Å": {"O104": "C103 1.27, Al74 1.82", "O108": "C107 1.23"}, "bader_charges_e": {"O104": -1.36, "O108": -1.25}, "gap_eV": {"r²SCAN+rVV10": 4.61, "HSE06-D3(BJ)": 5.72}, "band_edges_from_the_vacuum_eV": {"r²SCAN+rVV10": {"highest_filled": -6.69, "lowest_empty": -2.08}, "HSE06-D3(BJ)": {"highest_filled": -7.54, "lowest_empty": -1.82}}, "dipole_e_Å": -0.24}, "the free molecule": {"bonded_neighbours_Å": {"H122": "H123 0.74", "H123": "H122 0.74"}, "bader_charges_e": {"H122": 0.0, "H123": 0.0}, "homo_lumo_gap_eV": {"r²SCAN+rVV10": 10.91, "HSE06-D3(BJ)": 11.49}}, "the bound molecule": {"bonded_neighbours_Å": {"O104": "C103 1.27, Al74 1.83", "O108": "C107 1.24", "H122": "H123 0.74", "H123": "H122 0.74"}, "bader_charges_e": {"O104": -1.36, "O108": -1.25, "H122": 0.01, "H123": -0.01, "sum over the atoms from the gas": 0.0}, "gap_eV": {"r²SCAN+rVV10": 4.6, "HSE06-D3(BJ)": 5.72}, "dipole_e_Å": -0.23}}, "vibrations": {"method": "r²SCAN+rVV10, harmonic, with imaginary wavenumbers written as negative", "moving_atoms": "H2", "zero_point_energy_less_the_reactants_eV": 0.06, "wavenumbers_per_cm": [4375, 332, 280, 238, 152, 45]}, "positions_Å": "Al74 9.29 13.34 15.83; C103 11.61 12.37 16.83; O104 10.69 13.23 17.01; C107 12.71 19.06 17.75; O108 11.50 18.84 17.75; H122 11.69 15.56 17.44; H123 11.77 16.30 17.56"}, "reactions": [{"sort": "the group's replacement by the co-reactant", "equation": "CHO₂* + H₂ → HCOOH + H*", "reacting_bonds": {"where_the_path's_search_began": "at an Al atom bonded to five O, for the second molecule that was tried", "bonds_to_form": ["H123–O104", "H122–Al74"], "bonds_to_break": ["H122–H123"], "bonds_free_to_break_or_stay": ["O102–Al63", "O104–Al74"]}, "outcome": "One saddle was found on the path.", "values": [{"quantity": "barrier, from the bound molecule to the highest saddle", "eV": {"HSE06-D3(BJ)": 1.49, "optB88-vdW": 1.54, "rev-vdW-DF2": 1.51, "ωB97M-V": 1.71}}, {"quantity": "energy of the highest saddle, from the reactants apart", "eV": {"HSE06-D3(BJ)": 1.4, "optB88-vdW": 1.43, "rev-vdW-DF2": 1.42, "ωB97M-V": 1.61}}, {"quantity": "reaction energy with all the products on the surface, from the reactants apart", "eV": {"HSE06-D3(BJ)": 1.09, "optB88-vdW": 1.21, "rev-vdW-DF2": 1.2, "ωB97M-V": 1.29}}, {"quantity": "reaction energy with the by-product in the gas, from the reactants apart", "eV": {"HSE06-D3(BJ)": 2.05, "optB88-vdW": 2.25, "rev-vdW-DF2": 2.13, "ωB97M-V": 2.19}}, {"quantity": "desorption energy of the by-product, which includes the surface's relaxation afterwards, with no barrier searched for", "eV": {"r²SCAN+rVV10": 1.03, "HSE06-D3(BJ)": 0.97, "optB88-vdW": 1.05, "rev-vdW-DF2": 0.94}}], "states": [{"state": "the path's start", "is": "a minimum", "energy_eV": -0.04, "lengths_Å": {"H123–O104": 3.15, "H122–Al74": 3.64, "H122–H123": 0.74, "O102–Al63": 2.44, "O104–Al74": 1.84}, "other_bonds_since_the_reactants": "Al79–O108 formed, and O73–Al82 parted"}, {"state": "the saddle", "is": "a saddle", "lengths_Å": {"H123–O104": 1.42, "H122–Al74": 1.75, "H122–H123": 0.87, "O102–Al63": 2.93, "O104–Al74": 3.27}, "angles_deg": {"H122–H123–O104": 170, "Al74–O104–H123": 27, "H123–H122–Al74": 101, "O104–Al74–H122": 42}, "imaginary_wavenumber_per_cm": 311, "bonded_neighbours_Å": {"Al63": "O66 1.77, O78 1.78, O48 1.80, O52 1.94, O76 2.08", "Al74": "O89 1.75, O76 1.80, O78 1.86, O112 1.89, H122 1.75", "O102": "C103 1.27", "O104": "C103 1.25", "H122": "H123 0.87, Al74 1.75", "H123": "H122 0.87"}, "bader_charges_e": {"Al63": 2.6, "Al74": 2.57, "O102": -1.28, "O104": -1.22, "H122": -0.45, "H123": 0.36}, "gap_eV": {"r²SCAN+rVV10": 4.36, "HSE06-D3(BJ)": 5.67}, "dipole_e_Å": 0.02, "other_bonds_since_the_reactants": "Al79–O108 formed, and O73–Al82 parted"}, {"state": "the path's end", "is": "a minimum", "lengths_Å": {"H123–O104": 1.03, "H122–Al74": 1.62, "H122–H123": 1.32, "O102–Al63": 3.54, "O104–Al74": 3.68}, "bonded_neighbours_Å": {"Al63": "O78 1.77, O66 1.77, O48 1.80, O52 1.98, O76 2.04", "Al74": "H122 1.62, O89 1.77, O76 1.84, O78 1.91, O112 1.93", "O102": "C103 1.23", "O104": "H123 1.03, C103 1.30", "H122": "Al74 1.62", "H123": "O104 1.03"}, "bader_charges_e": {"Al63": 2.59, "Al74": 2.54, "O102": -1.26, "O104": -1.2, "H122": -0.71, "H123": 0.59}, "gap_eV": {"r²SCAN+rVV10": 4.56, "HSE06-D3(BJ)": 5.76}, "dipole_e_Å": 0.07, "other_bonds_since_the_reactants": "Al79–O108 formed, and O73–Al82 parted"}, {"state": "the surface after the step", "is": "a minimum", "lengths_Å": {"H122–Al74": 1.6}, "bonded_neighbours_Å": {"Al63": "O78 1.76, O66 1.78, O48 1.81, O76 1.98, O52 2.04", "Al74": "H122 1.60, O89 1.78, O76 1.87, O112 1.95, O78 1.95", "H122": "Al74 1.60"}, "bader_charges_e": {"Al63": 2.59, "Al74": 2.53, "H122": -0.77}, "gap_eV": {"r²SCAN+rVV10": 4.43, "HSE06-D3(BJ)": 5.28}, "band_edges_from_the_vacuum_eV": {"r²SCAN+rVV10": {"highest_filled": -6.43, "lowest_empty": -2.0}, "HSE06-D3(BJ)": {"highest_filled": -7.02, "lowest_empty": -1.74}}, "dipole_e_Å": -0.19, "other_bonds_since_the_reactants": "Al79–O108 formed"}, {"state": "the leaving gas", "is": "a molecule of CH₂O₂", "lengths_Å": {"H123–O104": 0.97}, "bonded_neighbours_Å": {"O102": "C103 1.20", "O104": "H123 0.97, C103 1.34", "H123": "O104 0.97"}, "bader_charges_e": {"O102": -1.21, "O104": -1.15, "H123": 0.59}, "homo_lumo_gap_eV": {"r²SCAN+rVV10": 6.06, "HSE06-D3(BJ)": 7.47}}], "vibrations_at_its_top": {"method": "r²SCAN+rVV10, harmonic, with imaginary wavenumbers written as negative", "moving_atoms": "CH4AlO2", "zero_point_energy_less_the_reactants_eV": 0.07, "wavenumbers_per_cm": [2982, 2587, 1925, 1573, 1513, 1405, 1391, 1362, 1225, 1133, 1063, 1024, 780, 634, 563, 483, 375, 276, 226, 138, 126, 113, 89, -280]}, "positions_Å": {"the surface after the step": "O48 -0.65 1.31 12.22; O52 2.32 1.43 13.31; Al63 0.34 1.27 13.73; O66 0.92 -0.41 13.57; Al74 -0.79 2.69 15.92; O76 -1.09 1.04 15.08; O78 0.31 2.92 14.32; O89 -1.60 4.16 15.32; O112 -2.14 2.58 17.32; H122 0.42 2.63 16.96"}}], "rates": {"about": "Rates are by transition-state theory, from each named method's energies on r²SCAN+rVV10's structures, with a value for each temperature. The spread is the range of the methods' logarithms. rev-vdW-DF2 and optB88-vdW are close kin, so their agreement shows little. Gases are ideal, with their translation, rigid rotation, symmetry number and spin. Calculated vibrations are r²SCAN+rVV10's harmonic ones, of the whole molecule and of the surface's light atoms that it engages. A small imaginary one counts as real, and any under 50 cm⁻¹ is raised to that. Every site is taken to cover 0.2 nm², to match the calculated one, to ignore its neighbours and to trap each molecule that strikes it while it's empty. Desorption follows from that by detailed balance. “At once” marks a constant over kT/h, about 10¹³ s⁻¹, where this theory fails and no spread is given. A reaction's rate is how fast an unreacted site is converted for good, if that were its only reaction. A layer's group that leaves as a molecule counts as lost only once it's in the gas. The rate includes the wait for a molecule, so it can't exceed the collisions, and methods that all reach that limit may still differ on the barrier. Tunnelling, other conformers and a weakly bound molecule's free gliding are left out, so the spread isn't the whole error. These are single steps on an ideal face, and not rates of growth.", "celsius": [150, 250, 350, 450], "gas_pressure_Pa": 10, "log10_collisions_with_a_site_per_second": [5.3, 5.2, 5.2, 5.1], "the_whole_molecule": {"vibrations": "calculated", "entropy_of_adsorption_J_per_mol_K_at_250_C_and_1_bar": -74, "desorption": {"log10_rate_constant_per_second": {"r²SCAN+rVV10": ["at once", "at once", 13.0, 13.0], "rev-vdW-DF2": [12.9, 12.9, 12.9, 12.9], "optB88-vdW": [12.5, 12.6, 12.7, 12.7], "HSE06-D3(BJ)": [12.9, 12.9, 12.9, 12.9], "ωB97M-V": [12.8, 12.8, 12.8, 12.8], "spread": [null, null, 0.3, 0.3]}}, "log10_share_of_sites_taken_if_it_did_not_react": {"r²SCAN+rVV10": [-7.8, -7.9, -7.8, -7.8], "rev-vdW-DF2": [-7.7, -7.7, -7.7, -7.7], "optB88-vdW": [-7.3, -7.4, -7.5, -7.5], "HSE06-D3(BJ)": [-7.7, -7.7, -7.7, -7.7], "ωB97M-V": [-7.5, -7.6, -7.6, -7.6], "spread": [0.5, 0.5, 0.3, 0.3]}}, "reactions": [{"equation": "CHO₂* + H₂ → HCOOH + H*", "vibrations": "calculated", "over_its_transition_state_from_the_bound_molecule": {"log10_prefactor_per_second_at_250_C": 11.0, "arrhenius_activation_energy_eV_at_250_C": {"optB88-vdW": 1.47, "HSE06-D3(BJ)": 1.41, "ωB97M-V": 1.64}, "log10_rate_constant_per_second": {"optB88-vdW": [-6.6, -3.2, -1.0], "HSE06-D3(BJ)": [-5.9, -2.6, -0.5, 1.1], "ωB97M-V": [-8.6, -4.8, -2.3, -0.5]}}, "log10_reverse_rate_constant_per_second": {"r²SCAN+rVV10": [11.4, 11.7, 11.8, 12.0], "rev-vdW-DF2": [11.1, 11.4, 11.6, 11.7], "optB88-vdW": [11.5, 11.7, 11.8], "HSE06-D3(BJ)": [10.1, 10.6, 10.9], "ωB97M-V": [9.9, 10.4, 10.8, 11.0]}, "desorption_of_its_by_product": {"log10_prefactor_per_second_at_250_C": 17.1, "arrhenius_activation_energy_eV_at_250_C": {"r²SCAN+rVV10": 0.97, "rev-vdW-DF2": 0.88, "optB88-vdW": 0.99, "HSE06-D3(BJ)": 0.91, "ωB97M-V": 0.85}, "log10_rate_constant_per_second": {"r²SCAN+rVV10": [5.5, 7.7, 9.2, 10.2], "rev-vdW-DF2": [6.6, 8.6, 9.9, 10.9], "optB88-vdW": [5.3, 7.5, 9.1, 10.1], "HSE06-D3(BJ)": [8.3, 9.7, 10.7], "ωB97M-V": [6.9, 8.9, 10.2, 11.1]}}, "log10_chance_that_a_colliding_molecule_reacts_before_it_leaves": {"rev-vdW-DF2": [-23.6, -18.6], "optB88-vdW": [-25.0, -19.8, -16.2, -13.7], "HSE06-D3(BJ)": [-22.7, -17.8, -14.6, -12.4], "ωB97M-V": [-24.3, -19.2, -15.8, -13.6]}, "log10_rate_per_site_per_second": {"rev-vdW-DF2": [-18.4, -13.4, -10.1, -7.7], "optB88-vdW": [-19.8, -14.6, -11.0, -8.5], "HSE06-D3(BJ)": [-17.4, -12.6, -9.4, -7.2], "ωB97M-V": [-19.1, -14.0, -10.6, -8.4]}}]}, "notes_on_the_results": {"doubts": ["The layer is crowded, in that its weakest molecule gains 0.6 eV less than a lone one in r²SCAN+rVV10. Any one molecule's loss can relieve that, so a fast loss may only thin the layer."]}, "run_times": ["r²SCAN+rVV10 relaxation, with the learned potential PET-MAD choosing the steps, 5 runs (118 to 123 atoms): 61 to 175 s each on 16 vCPUs (AMD EPYC, Intel Xeon).", "r²SCAN+rVV10 single point, with a search for lower electronic states, 8 runs (118 to 123 atoms): 31 to 149 s each on 16 vCPUs (AMD EPYC, Intel Xeon).", "r²SCAN+rVV10 relaxation of a molecule in the DFT code, with the learned potential PET-MAD choosing the steps, 2 runs (2 to 5 atoms): 13 to 23 s each on 8 vCPUs (AMD EPYC).", "r²SCAN+rVV10 single point of a molecule in the DFT code, with a search for lower electronic states, 2 runs (2 to 5 atoms): 18 to 33 s each on 8 vCPUs (AMD EPYC, Intel Xeon).", "search for the step's paths with the learned potential PET-MAD and D3(BJ) (123 atoms): 4,309 s on 32 vCPUs (AMD EPYC).", "r²SCAN+rVV10 search for saddles and their ends in the DFT code, with the learned potential PET-MAD choosing the steps (123 atoms): 569 s on 16 vCPUs (Intel Xeon).", "anneals by molecular dynamics, and relaxations with a learned potential, and not DFT (118 atoms): 51 s on one shared H100.", "rev-vdW-DF2 single point of a molecule in the DFT code, with a search for lower electronic states, 2 runs (2 to 5 atoms): 10 to 41 s each on 8 vCPUs (AMD EPYC, Intel Xeon).", "optB88-vdW single point of a molecule in the DFT code, with a search for lower electronic states, 2 runs (2 to 5 atoms): 10 to 40 s each on 8 vCPUs (AMD EPYC, Intel Xeon).", "HSE06-D3(BJ) single point of a molecule in the DFT code, with a search for lower electronic states, 2 runs (2 to 5 atoms): 9 to 48 s each on 8 vCPUs (AMD EPYC, Intel Xeon).", "ωB97M-V single point of a molecule in the DFT code, with a search for lower electronic states, 2 runs (2 to 5 atoms): 25 to 109 s each on 8 vCPUs (AMD EPYC, Intel Xeon).", "rev-vdW-DF2 single point, with a search for lower electronic states (121 atoms): 54 s on 16 vCPUs (AMD EPYC).", "optB88-vdW single point, with a search for lower electronic states (121 atoms): 44 s on 16 vCPUs (AMD EPYC).", "HSE06-D3(BJ) single point, with a search for lower electronic states (121 atoms): 139 s on 16 vCPUs (AMD EPYC).", "ωB97M-V single point, with a search for lower electronic states (121 atoms): 1,680 s on 16 vCPUs (Intel Xeon).", "rev-vdW-DF2 single points on 4 structures in the DFT code, with a search for lower electronic states (123 atoms): 406 s on 16 vCPUs (Intel Xeon).", "optB88-vdW single points on 4 structures in the DFT code, with a search for lower electronic states (123 atoms): 432 s on 16 vCPUs (Intel Xeon).", "HSE06-D3(BJ) single points on 4 structures in the DFT code, with a search for lower electronic states (123 atoms): 1,381 s on 16 vCPUs (Intel Xeon).", "ωB97M-V single points on 4 structures in the DFT code, with a search for lower electronic states (123 atoms): 3,565 s on 16 vCPUs (Intel Xeon).", "r²SCAN+rVV10 force constants by finite differences in the DFT code, 7 runs (118 to 123 atoms): 93 to 2,240 s each on 16 vCPUs (AMD EPYC, Intel Xeon).", "r²SCAN+rVV10 force constants by finite differences in the DFT code, 2 runs (2 to 5 atoms): 25 to 142 s each on 8 vCPUs (AMD EPYC, Intel Xeon)."]}